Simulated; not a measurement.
{"what": "Modifying a surface, as before an etch: OH replaced by F, on GaN(10-10), with one OH on each top Ga and one H on each top N", "coverage": "4 exchanges in the cell, which is 4.1 per nm², or 2/3 for each (1×1) cell of the unreconstructed face", "series": "The coverage changes, through 1, 2, 4 and 6 in the cell.", "method": "Plane-wave PAW DFT in our DFT code, with a smooth cutoff centred on 570 eV, a Γ-centred 2×2 mesh, a dipole correction, and Gaussian smearing of 0.02 eV, extrapolated to zero. Slabs and gases were relaxed in r²SCAN+rVV10. RPBE, rev-vdW-DF2 and HSE06 are single points on the r²SCAN+rVV10 structures and lattice, and of those only rev-vdW-DF2 has dispersion. The cell keeps the untreated lattice, so a modified layer can be strained. Energies have no zero-point, thermal or spin–orbit terms, and none is a barrier. Each slab's energy had a search for lower electronic states, spin-polarised ones included (a lighter one in HSE06). Each gas is the lowest of a few shapes, in each functional's own lowest spin, which needn't be the measured ground state.", "starting_surface": "Ga₄₈H₂₄N₄₈O₁₂, over 98.6 Å². The slab was cut from the bulk crystal, with 4 bilayers and the same ending on its back. That and the lowest 2 bilayers are held. The best arrangements from annealing with the learned potential PET-MAD-S were at most 0.01 eV lower in DFT.", "search": "Basin hopping with short anneals, on the learned potentials PET-MAD-XS and PET-MAD-S (1.6), which have no spin, tried 6,667 structures, with the added atoms on the surface, in its bonds and beneath it. The lowest structures with other added elements were also tried here, first on a learned potential. The surface's own atoms could move, but none was added or lost beyond the exchange, which fixes only the net composition. A structure didn't count if a molecule had come off (but for a hydride that hydrogen bonds hold), if two like added atoms had bonded, if one lay among the held atoms, or if it stood over 6 Å above the starting top. DFT calculated 10 of them and relaxed 5, with PET-MAD-S choosing the optimiser's steps. The lowest in this cell needn't be the real surface's form, nor one that it can reach.", "known_errors": "This surface's values haven't been checked against measurements. On elemental metals, r²SCAN+rVV10 overbound 14 measured adatoms by a mean 12% of their bonds (0.41 eV), and RPBE erred by 5%. Against nine measured enthalpies of reactions among main-group gases, the bare electronic energies were off by a mean 2% (0.16 eV) in r²SCAN+rVV10, 8% in RPBE, 5% in rev-vdW-DF2 and 2% in HSE06. Against four of tungsten's fluorides, which also lack spin–orbit coupling, r²SCAN+rVV10 overbound by a mean 7% (0.9 eV). Removal energies haven't been checked against measurements, and aren't etch rates. They can jump by several eV between coverages, with how well the hole heals. Of about 1,600 whose remaining atoms another calculation also reached, a fifth were over 10% lower with the rest in its lowest known form. RPBE's removal energies can be far below the others'. In one test each on Si, TiN and HfO₂, relaxing the slabs in RPBE at its own volume raised them by 1, 5 and 19% (up to 0.65 eV), which closed under a fifth of that difference. A second search, twice as hard and from another seed, ended over 0.05 eV a cell above or below the first in 3 of 78 plain overlayers, and in 33 of 76 rebuilt layers. Those 33 differed by a median 3% of the mean reaction energy (0.04 eV), and four by over 10%. On the same structures and one k-point, VASP differed from our DFT code by a mean 0.7% in both 173 reaction energies (0.01 eV) and 100 removal energies (0.03 eV).", "lowest_structure_in_r²SCAN+rVV10": "The added atoms lie on the surface, and break none of its back bonds.", "reaction_energies_eV (negative is downhill)": [{"reaction": "OH(surface) + HF(g) → F(surface) + H₂O(g)", "mean_from_the_starting_surface": {"r²SCAN+rVV10": -0.26, "RPBE": -0.33, "rev-vdW-DF2": -0.23, "HSE06": -0.28}, "methods_on_its_sign": "they agree", "mean_from_2_to_4_in_the_cell": {"r²SCAN+rVV10": -0.26, "RPBE": -0.33, "rev-vdW-DF2": -0.23, "HSE06": -0.28}}, {"reaction": "OH(surface) + 1/2 F₂(g) → F(surface) + 1/2 O₂(g) + 1/2 H₂(g)", "mean_from_the_starting_surface": {"r²SCAN+rVV10": -0.59, "RPBE": -0.67, "rev-vdW-DF2": -0.52, "HSE06": -0.57}, "methods_on_its_sign": "they agree"}], "taking_off_an_atom": {"about": "The energy to take one atom of the surface into the gas, alone or with ligands from within 5 Å. PET-MAD-S ranked up to 12 unlike atoms that have enough within that reach, mostly with only their own and the nearest others, and DFT relaxed what the easiest of those left behind. That had no further search, so each value is an upper bound on its reaction's energy in this cell. A lone atom was taken from a modified site. Bonds and moves are net changes, since a like atom can drop into the hole. Only these products were tried.", "from_this_surface": [{"leaves_as": "GaF₃(g)", "its_unpaired_electrons_in_r²SCAN+rVV10": 0, "energy_eV": {"r²SCAN+rVV10": 6.99, "RPBE": 5.1, "rev-vdW-DF2": 6.29, "HSE06": 6.25}, "methods_on_the_sign": "they agree", "bonds_cut": {"Ga–N": 3, "Ga–F": 2}, "net_bonds_gained_by_the_rest": {"Ga–N": 1}, "its_ligands": "It had 1 of its 3 ligands, and took 2 from other atoms.", "atoms_tried": 8, "largest_move_of_the_rest_Å": 0.89}]}, "the_modified_layer": {"about": "All in r²SCAN+rVV10, as means over each group. For the surface's own atoms, two numbers are the values before and after the modification. Bonds are judged by distance. A back bond joins two of the starting surface's atoms, other than H and terminal groups, and counts as broken once it's 25% longer or another atom has gone into it. ICOHP (more negative for a stronger covalent bond, and not a bond energy) and the bond order ICOBI come from our DFT code's own, still provisional projection, and compare only between bonds of the same elements. Bader's charges are left out where their basins are in doubt. Löwdin's depend on the projection, and show only trends.", "added_atoms": [{"atoms": "4 F, bonded to 1 Ga", "height_over_those_Å": 1.61, "Bader_charge_e": -0.75, "Löwdin_charge_e": -0.51, "F–Ga": {"length_Å": 1.775, "ICOHP_eV": -6.93, "ICOBI": 0.64}}], "lowest_and_highest_added_atom_over_the_starting_top_Å": [-0.59, -0.56], "mean_distance_to_the_nearest_like_added_atom_Å": {"F": 3.23}, "the_surface's_atoms": [{"atoms": "4 Ga, bonded to 1 F of the added atoms", "rise_Å": -0.04, "Bader_charge_e": [1.75, 1.8], "change_of_Löwdin_charge_e": 0.08, "back_bonds_an_atom": {"before": 3.0, "kept": 3.0}, "kept_back_bonds": {"to": "N", "length_Å": [1.946, 1.937], "ICOHP_eV": [-5.52, -5.61], "ICOBI": [0.641, 0.65]}}], "broken_back_bonds_in_the_cell": 0}, "levels_eV": {"about": "The edges are the highest filled and lowest empty levels on the mesh, from the vacuum over the top face. The whole slab's are often states of its untreated back, so the upper half's take only levels with a third or more of their weight above about the starting slab's middle, and can jump by 1 eV or more as a level crosses that share. They are a thin slab's, which may be surface states, and aren't the bulk's ionisation energy or electron affinity.", "edges": {"r²SCAN+rVV10": {"before": {"whole_slab": [-6.52, -3.6], "upper_half": [-6.52, -3.6]}, "after": {"whole_slab": [-7.54, -4.62], "upper_half": [-7.54, -4.62]}}, "HSE06": {"before": {"whole_slab": [-7.1, -3.27], "upper_half": [-7.1, -3.27]}, "after": {"whole_slab": [-8.14, -4.31], "upper_half": [-8.14, -4.31]}}}, "rise_of_the_vacuum_level_over_the_held_atoms'_potential": {"r²SCAN+rVV10": 1.02, "RPBE": 0.98, "rev-vdW-DF2": 0.99, "HSE06": 1.04}}, "other_structures": {"others_that_r²SCAN+rVV10_relaxed_to_within_0.01_to_0.2_eV_a_cell": 2, "some_with_other_sites_or_bonds (which needn't be the next lowest)": [{"r²SCAN+rVV10_energy_above_this_one_eV_a_cell": 1.48, "added_atoms": "4 F bonded to 1 Ga. Broken bonds of the surface's own: 2. New ones: 2."}]}, "structure": {"about": "Relaxed in r²SCAN+rVV10, in Cartesian Å, and without its 90 deepest atoms.", "cell": [[10.845, 0.0, 0.0], [-4.937, 9.095, 0.0], [0.0, 0.0, 33.0]], "added": ["F 5.87 5.35 14.96", "F -1.99 6.87 14.94", "F 8.56 0.83 14.94", "F 0.84 8.41 14.93"], "others": ["H 3.88 4.27 15.52", "H 1.36 2.80 15.41", "O 3.20 3.81 15.01", "O 0.62 2.32 15.01", "H 7.12 3.51 14.28", "H -0.93 5.06 14.26", "H 4.65 8.08 14.26", "H 1.86 6.57 14.25", "H 4.31 2.02 14.25", "H 1.52 0.54 14.25", "Ga 0.20 3.00 13.39", "Ga 2.97 4.52 13.36", "Ga -2.29 7.56 13.33", "Ga 8.23 1.49 13.33", "Ga 0.50 9.07 13.32", "N 7.30 3.20 13.32", "Ga 5.74 6.04 13.32", "N -0.74 4.71 13.32", "N 4.83 7.75 13.31", "N 1.72 0.16 13.31", "N 4.51 1.68 13.31", "N 2.04 6.24 13.30", "Ga -2.47 4.56 12.44", "Ga 0.00 0.02 12.44", "Ga 0.32 6.07 12.43", "Ga 5.58 3.05 12.43", "Ga 3.11 7.60 12.43", "N -0.92 1.72 12.43", "Ga 2.78 1.53 12.43", "N 7.44 6.25 12.42", "N -0.61 7.77 12.41", "N 7.13 0.20 12.40", "N 1.87 3.24 12.40", "N 4.65 4.74 12.40"]}, "run_times": ["r²SCAN+rVV10 relaxation of the starting surface in our DFT code, with other functionals' single points (132 atoms): 1,837 s on 16 vCPUs (Intel Xeon).", "r²SCAN+rVV10 relaxations of a gas in our DFT code, with other functionals' single points, 6 runs (2 to 4 atoms): 29 to 1,851 s each on 8 vCPUs (AMD EPYC, Intel Xeon).", "relaxations with the treatment undone, on the learned potential PET-MAD-S (1.6): 423 s on 16 vCPUs (AMD EPYC).", "HSE06 single points in our DFT code, from r²SCAN+rVV10's states, 2 runs (128 to 132 atoms): 40 to 79 s each on one H100.", "basin hopping on the learned potentials PET-MAD-XS and PET-MAD-S (1.6), 2 runs (128 atoms): 1,515 to 1,523 s each on 16 vCPUs (AMD EPYC, Intel Xeon).", "r²SCAN+rVV10 relaxations of a coverage's candidates in our DFT code, with other functionals' single points (128 atoms): 1,152 s on 16 vCPUs (AMD EPYC).", "relaxations with a learned potential, and not DFT, 2 runs (128 atoms): 1 s each on one shared H100.", "r²SCAN+rVV10 relaxations of the surfaces that products leave behind, in our DFT code, with other functionals' single points (124 atoms): 690 s on 16 vCPUs (AMD EPYC)."]}